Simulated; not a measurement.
{"formula": "Cs2TiI4Cl2", "space_group": "C2/m", "property": "band gap", "method": {"name": "HSE06, without phonons or spin–orbit coupling, but for the values that name the coupling", "program": "dft", "known_error": "We have no test on such crystals, and in our tests on other compounds of early transition metals HSE06 was usually wider than the measured gap, mostly an edge of absorption, by 0.4 to 1.0 eV."}, "notes": ["HSE06's band edges were sought on its k-mesh, at points where the ground state's bands lie at or near their edges, and where its own levels pointed to a narrower gap. So a place that symmetry doesn't fix is usually taken from those bands, and is only rough.", "The change that spin–orbit coupling makes to the gap is from HSE06 made self-consistent with it.", "Coordinates of k are in the reciprocal axes of the conventional cell."], "structure": {"cell": {"a": 13.059, "b": 7.972, "c": 6.53, "beta": 97.97}, "sites": [["Cs", "4i", 0.3404, 0, 0.6952], ["Ti", "2a", 0, 0, 0], ["I", "8j", 0.0982, 0.2458, 0.7964], ["Cl", "4i", 0.1377, 0, 0.2642]], "relaxed_in": "r²SCAN+rVV10", "starting_structure": "a calculated one from the Alexandria database"}, "values": {"band_gap_eV": 1.96, "gap_type": "indirect", "valence_top_at": "near k = (0, 0, 0.33)", "conduction_bottom_at": "zone-boundary point k = (1, 0, −0.5)", "least_direct_gap_eV": 2.01, "least_direct_gap_at": "Γ", "band_gap_with_spin_orbit_eV": 1.79, "least_direct_gap_with_spin_orbit_eV": 1.83}, "ground_state": {"method": "r²SCAN+rVV10", "program": "dft", "energy_above_hull_meV_per_atom": 35, "band_gap_eV": 1.19, "band_gap_with_spin_orbit_eV": 1.07, "magnetic_order": "none"}, "run_times": {"this_property": ["HSE06 single point with band energies, 2 runs (9 atoms): 12 s (18 k-points, bands at 2 k-points) and 31 s (50 k-points, bands at 7 k-points) on 16 vCPUs (Intel Xeon).", "HSE06+SOC single point with band energies (9 atoms, 18 k-points, bands at 2 k-points): 92 s on 16 vCPUs (Intel Xeon).", "Together these used 36 vCPU-minutes."]}}